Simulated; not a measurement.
{"formula": "CaRh3O6", "space_group": "P2_1/m", "property": "electric field gradients and quadrupole couplings", "method": {"name": "r²SCAN", "program": "dft", "known_error": "In our tests on 74 crystals, none a known magnet or with a U, 83 quadrupole couplings lay typically 10% from the measured ones, but small ones can be far off, and in four salts with nearly degenerate d orbitals Fe's Mössbauer splittings were mostly 1.6 to 3 times too large."}, "notes": ["The gradients are for atoms at rest. Vzz is the tensor's principal value of largest size. A coupling is the size of eQVzz/h, for the isotope's tabulated quadrupole moment Q (Stone, IAEA, INDC(NDS)-0833, 2021). A site's number counts its element's sites in the structure's order.", "The gradients are those of the magnetic state, whose order, uneven filling of the orbitals or slight distortion can give a site a gradient or an asymmetry that the structure's symmetry forbids. Where it makes a site's atoms differ, the largest is given. An NQR line leaves out the hyperfine field of that order, which would split it.", "The remaining notes are on the crystal's structure and ground state.", "r²SCAN can choose the wrong magnetic order, or give one to a crystal that really has none."], "caution": "Some of these results are doubtful; see the notes after them.", "structure": {"cell": {"a": 8.793, "b": 3.093, "c": 8.95, "beta": 114.5}, "sites": [["Ca", "2e", 0.1257, 0.25, 0.389], ["Rh", "2e", 0.2498, 0.25, 0.7629], ["Rh", "2e", 0.4527, 0.25, 0.339], ["Rh", "2e", 0.8545, 0.25, 0.0015], ["O", "2e", 0.0475, 0.25, 0.8224], ["O", "2e", 0.2316, 0.25, 0.1507], ["O", "2e", 0.4494, 0.25, 0.7245], ["O", "2e", 0.6438, 0.25, 0.5732], ["O", "2e", 0.6764, 0.25, 0.0789], ["O", "2e", 0.8535, 0.25, 0.3982]], "relaxed_in": "r²SCAN", "starting_structure": "a calculated one from the Alexandria database"}, "values": {"sites": {"Ca": {"Vzz_1e21_V_per_m2": -1.09, "asymmetry": 0.71, "isotope": "43Ca", "quadrupole_coupling_size_MHz": 1.08, "highest_NQR_line_MHz": 0.219}, "Rh1": {"Vzz_1e21_V_per_m2": -8.37, "asymmetry": 0.2}, "Rh2": {"Vzz_1e21_V_per_m2": -1.23, "asymmetry": 0.27}, "Rh3": {"Vzz_1e21_V_per_m2": 9.6, "asymmetry": 0.38}, "O1": {"Vzz_1e21_V_per_m2": 2.55, "asymmetry": 0.37, "Vzz_axis": "at 41° to its shortest bond (to Rh)", "isotope": "17O", "quadrupole_coupling_size_MHz": 1.58, "highest_NQR_line_MHz": 0.462}, "O2": {"Vzz_1e21_V_per_m2": -9.82, "asymmetry": 0.28, "Vzz_axis": "at 80° to its shortest bond (to Rh)", "isotope": "17O", "quadrupole_coupling_size_MHz": 6.08, "highest_NQR_line_MHz": 1.8}, "O3": {"Vzz_1e21_V_per_m2": -5.29, "asymmetry": 0.31, "Vzz_axis": "at 85° to its shortest bond (to Rh)", "isotope": "17O", "quadrupole_coupling_size_MHz": 3.27, "highest_NQR_line_MHz": 0.964}, "O4": {"Vzz_1e21_V_per_m2": -3.07, "asymmetry": 0.19, "Vzz_axis": "at 59° to its shortest bond (to Rh)", "isotope": "17O", "quadrupole_coupling_size_MHz": 1.9, "highest_NQR_line_MHz": 0.565}, "O5": {"Vzz_1e21_V_per_m2": -8.67, "asymmetry": 1.0, "isotope": "17O", "quadrupole_coupling_size_MHz": 5.37, "highest_NQR_line_MHz": 1.42}, "O6": {"Vzz_1e21_V_per_m2": -8.94, "asymmetry": 0.41, "Vzz_axis": "at 88° to its shortest bond (to Rh)", "isotope": "17O", "quadrupole_coupling_size_MHz": 5.53, "highest_NQR_line_MHz": 1.61}}}, "ground_state": {"method": "r²SCAN", "program": "dft", "energy_above_hull_meV_per_atom": 84, "magnetic_order": "antiferromagnetic"}, "notes_on_the_results": {"notes": ["By Löwdin's projections, O2's p orbital along the axis of Vzz holds 1.78 electrons, and the two across it 1.54 each on average; O5's p orbital along the axis of Vzz holds 1.72 electrons, and the two across it 1.51 each on average; O6's p orbital along the axis of Vzz holds 1.80 electrons, and the two across it 1.59 each on average. These counts move charge from anions to cations, so they compare only between sites with like neighbours, and to about 0.03 electron. In our tests such counts followed large changes of a gradient, but not always those of about 10%.", "Where the asymmetry is near 1, Vzz's sign and axis say little.", "The remaining notes are on the crystal's structure and ground state.", "The crystal lies 84 meV per atom above another structure of this formula, one built by analogy with a form of CaMn₃O₆, in space group P2_1/c.", "In r²SCAN, a gap as narrow as this crystal's is often half the real one, or less."]}, "run_times": {"this_property": ["r²SCAN single point with electric field gradients (20 atoms, 168 k-points, spin-polarised): 65 s on 16 vCPUs (Intel Xeon).", "r²SCAN single point (20 atoms, 168 k-points, spin-polarised): 69 s on 16 vCPUs (AMD EPYC).", "Together these used 36 vCPU-minutes."]}}